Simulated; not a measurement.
{"formula": "SrMoO3", "space_group": "C2/m", "property": "surface energy and band edges", "of": {"face": "(0 0 1)", "terminations": ["Sr2O2, with O at 1.78 Å beneath it as cut", "O, with Mo2O2 at 0.23 Å beneath it as cut"]}, "method": {"name": "r²SCAN+U (U = 2.7 eV on Mo) on a slab", "program": "dft"}, "notes": ["Those differ slightly, which adds to the error of any difference between the runs, and can by itself fail a check.", "The cut breaks 22.0 Sr–O (2.52 to 3.02 Å) and 6.3 Mo–O (2.04 Å) bonds per nm², for the two new faces together.", "The slab's two sides differ, so its energy and stress are their means, and any pair of numbers is in the order of the terminations.", "In the slab, the orbitals that have a U started from the crystal's own filling. The free atoms were slightly shaken. The outer ions' other fillings weren't searched, and one may lie lower.", "The slab is bare and stoichiometric. A learned potential (PET-OMat) chose its cut and starting positions, from which r²SCAN+U relaxed it, with its middle held.", "The remaining notes are on the crystal's structure and ground state.", "The gap in r²SCAN+U may be too narrow, but a U on Mo or W can also open a gap in a crystal that is really a metal.", "r²SCAN+U can choose the wrong magnetic order, or give one to a crystal that really has none.", "With a U, an order of the d orbitals can distort a crystal far more than it really does."], "caution": "Some of these results are doubtful; see the notes after them.", "values": {"mean_surface_energy_J_per_m2": null, "ionisation_energy_eV": null, "electron_affinity_eV": null}, "structure": {"cell": {"a": 7.874, "b": 8.086, "c": 5.596, "beta": 133.94}, "sites": [["Sr", "4i", 0.2489, 0, 0.4986], ["Mo", "4e", 0.25, 0.25, 0], ["O", "4g", 0, 0.2223, 0], ["O", "4h", 0, 0.2142, 0.5], ["O", "4i", 0.3062, 0, 0.0582]], "relaxed_in": "r²SCAN+U (U = 2.7 eV on Mo)", "starting_structure": "a calculated one from the Materials Project", "slab": {"atoms": 60, "thickness_A": 12.1, "surface_cell": {"a": 8.09, "b": 7.87, "gamma": 90.0}}}, "ground_state": {"method": "r²SCAN+U", "program": "dft", "energy_above_hull_meV_per_atom": 9, "magnetic_order": "antiferromagnetic"}, "notes_on_the_results": {"notes": ["The slab, or the cell that it's set against, may not have kept the crystal's state of spins and orbitals. So its figures are unreliable, and none is given as a value.", "The remaining notes are on the crystal's structure and ground state.", "The crystal's relaxation began in space group Imma with 10 atoms in the primitive cell, and didn't keep that symmetry.", "The crystal lies 9 meV per atom above another structure of this formula, one from the Materials Project in space group P-1.", "Against the structure on which the magnetic orders were first compared, the lowest one's relaxation strains the crystal by up to 1.3% and shifts atoms by up to 0.09 Å."], "on_the_method": {"known_error": "None applies, since it gives no value."}}, "run_times": {"this_property": ["The learned potential PET-OMat, first guess at the structure, which DFT may not use (20 atoms): 10 s on 4 vCPUs (AMD EPYC).", "The learned potential PET-OMat, screening and relaxations of candidate slabs, 5 runs: from 58 s (at most 96 atoms, 1 face) to 7.2 min (at most 200 atoms, 3 faces) on 16 vCPUs (AMD EPYC), summing to 16 min.", "r²SCAN+U single point, 15 runs (spin-polarised): from 14 s (20 atoms, 120 k-points) to 12 min (100 atoms, 15 k-points, cell with vacuum) on 16 vCPUs (AMD EPYC), summing to 55 min.", "r²SCAN+U relaxation in a fixed cell, 11 runs (spin-polarised): from 1.8 min (20 atoms, 120 k-points, 6 steps) to 16 min (100 atoms, 12 k-points, cell with vacuum, 10 steps) on 16 vCPUs, summing to 76 min.", "r²SCAN+U single point with band energies, 3 runs (spin-polarised): from 8 s (20 atoms, 75 k-points, bands at 1 k-point) to 8.7 min (100 atoms, 15 k-points, bands at 22 k-points, cell with vacuum) on 16 vCPUs (AMD EPYC), summing to 17 min.", "r²SCAN+U single point with band energies (20 atoms, 30 k-points, bands at 1 k-point, spin-polarised): 12 s on 4 vCPUs (AMD EPYC).", "HSE06 single point with band energies (20 atoms, 30 k-points, bands at 5 k-points, spin-polarised): 64 s on 16 vCPUs (AMD EPYC).", "PBEsol+U single point, 2 runs (20 atoms, 16 k-points, spin-polarised): 10 to 11 s each on 4 vCPUs (AMD EPYC).", "PBEsol+U search for the lowest filling of the orbitals (20 atoms, 16 k-points, spin-polarised, light settings): 2.4 min on 4 vCPUs (AMD EPYC).", "HSE06 single point with band energies (20 atoms, 30 k-points, bands at 5 k-points, spin-polarised): 7.6 min on 16 vCPUs (AMD EPYC).", "Together these used 46 vCPU-hours.", "These runs were for 6 cuts of its faces together."]}}